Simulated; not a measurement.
{"formula": "CsNpF4", "space_group": "Pnma", "property": "relaxed structure and formation energy", "method": {"name": "r²SCAN+U (U = 1 eV on Np)", "program": "dft", "known_error": "On 18 oxides and halides of Np and Pu in our tests, each left out of the fit of its elements' energies, it missed measured formation enthalpies by 0.04 eV per atom on average, but, partly against estimated enthalpies, it put some halides 0.05 to 0.27 too low."}, "notes": ["A learned potential took the relaxation's first steps, and DFT finished it. No distortion of lower symmetry was looked for, except any that an order of spins or orbitals brings, so the crystal may be unstable against one.", "The values with spin–orbit coupling rest on a further run, with no atom moved and the spins started along c. All the others leave it out.", "The hull is built from a list of measured and predicted phases of these elements, in the same method. Most of those were relaxed by a learned potential and then loosely by DFT, which in a few left the potential's cell as it was.", "The energies of the metals with a U, and of O₂, F₂ and Cl₂, each have a shift that is fitted to measured formation enthalpies.", "In our tests on halides, partly against estimated enthalpies, the method favoured trivalent Np too much, by up to 0.25 eV per atom, which bears on the energy above the hull.", "A label such as F1 counts that element's sites, in the structure's order.", "The formation energy is relative to bcc Cs, Np's fitted energy and F₂'s fitted energy.", "Our list of phases has no other structure of this formula, so none was compared.", "The moments on neptunium are the spins alone, without the orbital moment, which opposes the spin and is usually as large or larger. The real moments on neptunium, and their order, may be quite different, or they may vanish.", "Neptunium has no stable isotope, so this crystal is radioactive.", "Its gap is called direct or indirect in the zone of the magnetic cell, which is twice as large as the crystal's primitive cell and folds its bands.", "The formation energy isn't corrected for spin–orbit coupling.", "In our tests on NpO₂ and PuO₂, the gap in r²SCAN+U was 0.9 to 1.4 eV too narrow (against the measured gaps in McCleskey et al., J. Appl. Phys. 113, 013515, 2013).", "With spin–orbit coupling a gap in r²SCAN+U is usually too narrow, so it needn't be nearer the real one than the gap without.", "r²SCAN+U can choose the wrong magnetic order, or give one to a crystal that really has none."], "caution": "Some of these results are doubtful; see the notes after them.", "values": {"formation_energy_eV_per_atom": -3.783, "energy_above_hull_meV_per_atom": 0, "band_gap_eV": 2.79, "gap_is_direct": false, "least_direct_gap_eV": 2.81, "density_g_per_cm3": 6.93, "volume_Å3_per_atom": 17.82, "magnetic_order": "antiferromagnetic", "kind_of_order_is_decided_in_this_method": true, "net_moment_μB_per_formula_unit": 0.0, "band_gap_with_spin_orbit_eV": 2.55, "dimensions_of_bonding": 3, "is_polar": false, "nearest_neighbours_Å": {"Np–F": 2.3, "Cs–F": 2.85}, "neighbours": {"Cs": "9 F at 2.85 to 3.40 Å", "Np": "9 F at 2.30 to 2.60 Å", "F1": "1 Np at 2.30 Å and 4 Cs (2 at 2.96 and 2 at 3.04 Å)", "F2": "2 Np at 2.40 Å (106° apart) and 2 Cs at 2.85 and 3.14 Å", "F3": "3 Np (1 at 2.50 and 2 at 2.60 Å) and 2 Cs at 3.40 Å", "F4": "3 Np (1 at 2.49 and 2 at 2.50 Å) and 1 Cs at 2.91 Å"}, "shortest_distances_of_other_pairs_Å": {"Cs–Cs": 3.76, "Np–Np": 3.85}, "lowest_mixture_of_other_formulas": [{"formula": "NpF3", "space_group": "P6_3cm", "share_of_atoms": 0.667, "formation_energy_eV_per_atom": -4.209, "structure_is_by_analogy": true}, {"formula": "CsF", "space_group": "Fm-3m", "share_of_atoms": 0.333, "formation_energy_eV_per_atom": -2.867, "structure_is_from": "the Materials Project"}], "energy_above_that_mixture_meV_per_atom": -22}, "structure": {"cell": {"a": 6.617, "b": 3.852, "c": 16.781}, "sites": [["Cs", "4c", 0.2275, 0.25, 0.1965], ["Np", "4c", 0.2527, 0.25, 0.9458], ["F", "4c", 0.1085, 0.25, 0.8208], ["F", "4c", 0.1138, 0.25, 0.3781], ["F", "4c", 0.1292, 0.25, 0.5393], ["F", "4c", 0.4882, 0.25, 0.4488]], "relaxed_in": "r²SCAN+U (U = 1 eV on Np)", "before_relaxation": {"source": "a calculated one from the Alexandria database", "space_group": "Pnma", "cell": {"a": 6.675, "b": 3.865, "c": 16.959}, "sites": [["Cs", "4c", 0.2284, 0.25, 0.195], ["Np", "4c", 0.2523, 0.25, 0.9453], ["F", "4c", 0.1096, 0.25, 0.8215], ["F", "4c", 0.1151, 0.25, 0.3783], ["F", "4c", 0.1276, 0.25, 0.5392], ["F", "4c", 0.4883, 0.25, 0.4491]]}}, "notes_on_the_results": {"notes": ["Through its 9 F, Np shares faces with 2 Np, and edges with 4 Np. That count leaves out Cs.", "Occupations of the f shells' natural orbitals, out of 1 for each spin, with U = 1 eV on Np: Np, majority 1.00 × 3, 0.99, 0.03, 0.02 × 2 and minority 0.03, 0.02 × 3, 0.01 × 3. These 5f orbitals are found without spin–orbit coupling, which would mix them, so the real states are combinations of them.", "The electrons with a U may settle in several states, and this is the lowest that a search found in this cell.", "Its band edges weren't searched for again with spin–orbit coupling, so its gap with that may be too wide."]}, "run_times": {"relaxation_and_ground_state": ["The learned potential PET-OMat, first guess at the structure, which DFT may not use (24 atoms): 7 s on 4 vCPUs (Intel Xeon).", "r²SCAN+U single point, 7 runs (24 atoms, spin-polarised): from 43 s (16 k-points, light settings) to 2.3 min (24 k-points) on 4 vCPUs (Intel Xeon), summing to 7.9 min.", "r²SCAN+U single point, 12 runs (spin-polarised): from 28 s (48 atoms, 8 k-points, light settings) to 4.9 min (48 atoms, 48 k-points) on 16 vCPUs (Intel Xeon), summing to 22 min.", "r²SCAN+U search for the lowest filling of the orbitals, 2 runs (spin-polarised, light settings): 54 s (48 atoms, 4 k-points) and 12 min (24 atoms, 8 k-points) on 4 vCPUs (Intel Xeon).", "r²SCAN+U relaxation (24 atoms, 24 k-points, spin-polarised, 7 steps): 2.8 min on 16 vCPUs (Intel Xeon).", "r²SCAN+U single point with band energies, 3 runs (48 atoms, spin-polarised): from 97 s (48 k-points, bands at 21 k-points) to 4.2 min (48 k-points, bands at 43 k-points) on 16 vCPUs, summing to 7.9 min.", "r²SCAN+U+SOC single point with band energies (48 atoms, 8 k-points, bands at 12 k-points): 22 min on 32 vCPUs (Intel Xeon).", "Together these used 22 vCPU-hours."]}}